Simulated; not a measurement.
{"formula": "NaMo6Cl13", "space_group": "P-1", "property": "surface energy and band edges", "of": {"face": "(1 0 0)", "termination": "Na, with Cl at 0.24 Å beneath it as cut"}, "method": {"name": "r²SCAN+U+rVV10 (U = 2.7 eV on Mo) on a slab, with HSE06 for the band edges that are marked so", "program": "dft", "known_error": "In our tests on ten faces, ionisation energies were on average 0.4 eV off in HSE06 and 0.8 in r²SCAN, and up to 1.1 and 1.7 too low (MgO), and seven faces' affinities 0.3 and 0.4 eV off on average, and up to 0.9 and 1.2; the surface energy is untested. No slab in those tests had a U."}, "notes": ["The cut isn't flat, but goes round some atoms.", "The cut breaks 4.8 Na–Cl (2.70 to 3.17 Å) bonds per nm², for the two new faces together.", "With a U, the d or f electrons at a face may have several states, and no other was sought.", "The slab is bare and stoichiometric. A learned potential (PET-OMat) chose its cut and starting positions, from which r²SCAN+U+rVV10 relaxed it, with its middle held. A reconstruction may have been missed.", "The remaining notes are on the crystal's structure and ground state.", "A U works against bonds between atoms of Mo or W, and favours moments in their place. There are such bonds in this crystal, whose energy above the hull may therefore be much too high, unless the competing phases have them too.", "In our tests on five chlorides and bromides, the gap in r²SCAN with a U was up to 1.5 eV too narrow."], "caution": "The crystal's structure or ground state is in some doubt; see the notes after the results.", "structure": {"cell": {"a": 8.853, "b": 8.976, "c": 13.871, "alpha": 96.46, "beta": 101.19, "gamma": 115.51}, "sites": [["Na", "2i", -0.007, 0.2386, 0.2761], ["Mo", "2i", 0.2935, 0.9913, 0.4361], ["Mo", "2i", 0.3081, 0.3789, 0.043], ["Mo", "2i", 0.3642, 0.5443, 0.9008], ["Mo", "2i", 0.3961, 0.7677, 0.4745], ["Mo", "2i", 0.4429, 0.0072, 0.6202], ["Mo", "2i", 0.4543, 0.3065, 0.913], ["Cl", "2i", 0.024, -0.0128, 0.3573], ["Cl", "2i", 0.0517, 0.2119, 0.0955], ["Cl", "2i", 0.1428, 0.2416, 0.8664], ["Cl", "2i", 0.1465, 0.7722, 0.5296], ["Cl", "2i", 0.1817, 0.5816, 0.7611], ["Cl", "2i", 0.2311, 0.616, 0.0306], ["Cl", "2i", 0.2614, 0.4626, 0.4348], ["Cl", "2i", 0.2561, 0.7631, 0.2978], ["Cl", "2i", 0.3444, 0.2158, 0.5759], ["Cl", "2i", 0.3765, 0.0316, 0.7916], ["Cl", "2i", 0.4036, 0.1542, 0.0525], ["Cl", "2i", 0.4576, 0.2072, 0.3465], ["Cl", "2i", 0.484, 0.5244, 0.218]], "relaxed_in": "r²SCAN+U+rVV10 (U = 2.7 eV on Mo)", "starting_structure": "a calculated one from the Materials Project", "slab": {"atoms": 120, "thickness_A": 23.1, "surface_cell": {"a": 8.98, "b": 13.87, "gamma": 96.5}}}, "values": {"surface_energy_J_per_m2": 0.15, "ionisation_energy_eV": 6.91, "electron_affinity_eV": 3.83, "ionisation_energy_hse06_eV": 7.03, "electron_affinity_hse06_eV": 3.47, "gap_at_face_eV": 3.08, "tensile_surface_stress_averaged_over_directions_N_per_m": 0.0, "outer_atoms_move_out_from_slab_middle_A": {"Na": -0.69}}, "ground_state": {"method": "r²SCAN+U+rVV10", "program": "dft", "energy_above_hull_meV_per_atom": 287, "magnetic_order": "none"}, "notes_on_the_results": {"notes": ["The remaining notes are on the crystal's structure and ground state.", "The lowest calculated mixture of competing phases rests on the fitted energy of Mo, with which that metal's compounds are usually off by 0.1 eV for each of its atoms, and seldom by over 0.3. Alloys and other metal-rich compounds of Mo are left out in r²SCAN+U+rVV10, and one of them might lower the mixture."]}, "run_times": {"this_property": ["The learned potential PET-OMat, first guess at the structure, which DFT may not use (40 atoms): 16 s on 4 vCPUs (AMD EPYC).", "The learned potential PET-OMat, screening and relaxations of candidate slabs, 5 runs: from 2.3 min (at most 128 atoms, 1 face) to 13 min (at most 128 atoms, 12 faces) on 16 vCPUs, summing to 27 min.", "r²SCAN+U+rVV10 relaxation in a fixed cell, 8 runs (4 k-points, cell with vacuum): from 19 s (40 atoms, 5 steps) to 4.4 min (120 atoms, 5 steps) on 16 vCPUs, summing to 15 min.", "r²SCAN+U+rVV10 single point, 21 runs: from 10 s (40 atoms, 4 k-points, cell with vacuum) to 14 min (120 atoms, 28 k-points, cell with vacuum) on 16 vCPUs, summing to 43 min.", "r²SCAN+U+rVV10 single point with band energies, 6 runs: from 8 s (40 atoms, 12 k-points, bands at 1 k-point) to 4.4 min (120 atoms, 6 k-points, bands at 17 k-points, cell with vacuum) on 16 vCPUs, summing to 14 min.", "HSE06 single point with band energies (40 atoms, 8 k-points, bands at 1 k-point): 34 s on 32 vCPUs (Intel Xeon).", "HSE06 single point, 4 runs (cell with vacuum): from 48 s (40 atoms, 4 k-points) to 3.9 min (80 atoms, 2 k-points) on 16 vCPUs, summing to 9.0 min.", "Together these used 29 vCPU-hours.", "These runs were for 5 cuts of its faces together."]}}